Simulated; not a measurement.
{"formula": "K3CeU3Se8", "space_group": "R-3m", "property": "orbital make-up of the electronic states", "method": {"name": "r²SCAN+rVV10, with Löwdin's projections of the states", "program": "our DFT code", "known_error": "In our tests on 61 crystals, our DFT code and VASP agreed within 0.05 eV on a centre and 1 point on a share nine times in ten, but another choice of orbitals often changes a share by 10 to 60% of itself, and typically moves a centre by 0.1 eV, or by 0.3 for an early metal's d and 0.7 for a metal's p."}, "notes": ["Our DFT code projects the states on free atoms' orbitals, made orthogonal by Löwdin's method, and our own script averages over energy, so counts and shares are approximate.", "A shell's centre is the mean energy of the middle 80% of its filled states, over all its element's atoms, and its marks are the means around their 10% and 90% points. Its count includes its share of the bonds, so a formally empty shell has one too.", "Energies are from the Fermi level, and states are counted down to −12 eV, or −17 for K 3p, Ce 5d, U 6d and Se 4p. A shell may have gaps between its marks, so its centre is a mean and needn't be a level. Weight in a distant band can pull a mark far out, and the centre too.", "In reality the 5f states of U are much changed by spin–orbit coupling and by correlation, which are left out, so their figures are only a rough guide.", "Densities of states are of both spins, and are converged to about 5%, except beside narrow peaks and in dips. Those at the Fermi level are averaged over about 0.1 eV, so beside a steep edge they take in its tail.", "The empty d shell of K isn't projected on, though those of Ca, Sr and Ba are. So the other atoms' figures take in part of that weight, and can read up to about a fifth higher than they would beside one of those three.", "The rest of the states lies in shells that aren't named, such as most elements' outer s, or in no orbital, as between the atoms. Most metals' empty p shells aren't projected on, so their neighbours' counts and shares take in part of that weight.", "The d shells of Ce and U are wide enough to take in part of the neighbours' states, so their weight in the filled states and at the Fermi level can be too high.", "These states are calculated without spin–orbit coupling, which would split Ce 4f and Se 4p.", "The remaining notes are on the crystal's structure and ground state.", "r²SCAN leaves the 4f electron of trivalent Ce at the Fermi level, which can make an insulator a metal. A partly filled 4f shell has several states in r²SCAN, and a calculation can end in one that is up to 0.1 eV per atom above the lowest.", "A partly filled 5f shell has several states in r²SCAN, and a calculation can end in one that is up to 0.1 eV per atom above the lowest, with another gap and another ranking of the magnetic orders.", "The ground state's moments on uranium are the spins alone, without the orbital moments that spin–orbit coupling brings. The real moments on uranium, and their order, may be quite different, or they may vanish.", "r²SCAN puts the filled 5f levels of uranium too high and the empty ones too low, which can close a gap, and then makes its magnetic order unreliable.", "r²SCAN+rVV10 can give a metal moments that are too large, or that the real one lacks, and can choose the wrong order."], "caution": "The crystal's structure or ground state is in some doubt; see the notes after the results.", "values": {"filled_shells": {"K 3p": {"electrons_per_atom": 6.0, "centre_eV": -14.79, "lower_mark_eV": -14.9, "upper_mark_eV": -14.6}, "Ce 5d": {"electrons_per_atom": 1.8, "centre_eV": null, "lower_mark_eV": null, "upper_mark_eV": -2.4}, "Ce 4f": {"electrons_per_atom": 1.2, "centre_eV": -0.43, "lower_mark_eV": -2.4, "upper_mark_eV": -0.1}, "U 6d": {"electrons_per_atom": 2.1, "centre_eV": null, "lower_mark_eV": null, "upper_mark_eV": -2.4}, "U 5f": {"electrons_per_atom": 3.0, "centre_eV": -0.71, "lower_mark_eV": -2.6, "upper_mark_eV": -0.2}, "Se 4p": {"electrons_per_atom": 4.6, "centre_eV": -3.12, "lower_mark_eV": -4.2, "upper_mark_eV": -2.3}}, "states_at_the_fermi_level_per_eV_per_atom": 0.32, "mean_states_per_eV_per_atom_in_ranges_from_the_fermi_level": {"−1.5 to 0 eV": 0.4, "−0.3 to 0 eV": 0.55, "0 to 0.3 eV": 0.19, "0 to 1.5 eV": 0.83}, "shares_at_the_fermi_level_percent": {"U 5f": 68, "Ce 4f": 10, "Se 4p": 10, "U 6d": 7, "Ce 5d": 2, "the rest": 2}, "states_at_the_fermi_level_per_eV_per_atom_of_its_element": {"Ce 5d": 0.095, "Ce 4f": 0.5, "U 6d": 0.11, "U 5f": 1.09, "Se 4p": 0.061}}, "structure": {"cell": {"a": 8.533, "c": 22.748}, "sites": [["K", "9d", 0.5, 0, 0.5], ["Ce", "3a", 0, 0, 0], ["U", "9e", 0.5, 0, 0], ["Se", "6c", 0, 0, 0.2632], ["Se", "18h", 0.1631, 0.8369, 0.5969]], "relaxed_in": "r²SCAN+rVV10", "starting_structure": "a calculated one from the Alexandria database"}, "ground_state": {"method": "r²SCAN+rVV10", "program": "our DFT code", "energy_above_hull_meV_per_atom": 17, "magnetic_order": "ferromagnetic", "kind_of_order_is_decided_in_this_method": false}, "notes_on_the_results": {"notes": ["Part of Ce 5d lies far down, among the s bands, which pull its lower mark down to −11.6 eV, and can pull its centre too, which comes out at −3.95 eV, so neither is given as a value.", "Part of U 6d lies far down, among the s bands, which pull its lower mark down to −13.1 eV, and can pull its centre too, which comes out at −4.56 eV, so neither is given as a value.", "Within 1.5 eV of the Fermi level the density of states, per eV and atom and averaged over about 0.1 eV, is highest (2.25) at the upper end of that range. Unaveraged, it is under 0.002, as in a gap or a very light band, from about −1.88 to −0.73 eV.", "The remaining notes are on the crystal's structure and ground state.", "The magnetic order is undecided, since the lowest states are too close to rank with confidence.", "A distortion to a lower symmetry strains the crystal by up to 0.2%, which is averaged out in the structure that is given."]}, "run_times": {"this_property": ["Our DFT code, r²SCAN+rVV10 single point with density of states (15 atoms, 5×5×5 k-mesh, 10×10×10 k-mesh for the density of states, spin-polarised): 30 min on 16 vCPUs (Intel Xeon)."]}}